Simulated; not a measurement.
{"formula": "Li6ZnO4", "space_group": "P4_2/nmc", "property": "electric field gradients and quadrupole couplings", "method": {"name": "r²SCAN", "program": "dft", "known_error": "In our tests on 74 crystals, 83 quadrupole couplings of various elements lay typically 10% from the measured ones, and within 25% four times in five, though small ones can be far off."}, "notes": ["The gradients are for atoms at rest. Vzz is the tensor's principal value of largest size. A coupling is the size of eQVzz/h, for the isotope's tabulated quadrupole moment Q (Stone, IAEA, INDC(NDS)-0833, 2021). A site's number counts its element's sites in the structure's order.", "The remaining notes are on the crystal's structure and ground state.", "The gap in r²SCAN is typically 20 to 30% too narrow, by our tests."], "caution": "Some of these results are doubtful; see the notes after them.", "values": {"sites": {"Li1": {"Vzz_1e21_V_per_m2": 0.03, "asymmetry": 0.8, "isotope": "7Li", "quadrupole_coupling_size_MHz": 0.029, "highest_NQR_line_MHz": 0.016}, "Li2": {"Vzz_1e21_V_per_m2": -0.182, "asymmetry": 0.7, "isotope": "7Li", "quadrupole_coupling_size_MHz": 0.176, "highest_NQR_line_MHz": 0.095}, "Zn": {"Vzz_1e21_V_per_m2": 3.17, "asymmetry": 0.0, "Vzz_axis": "along c", "isotope": "67Zn", "quadrupole_coupling_size_MHz": 9.34, "highest_NQR_line_MHz": 2.8}, "O": {"Vzz_1e21_V_per_m2": 3.46, "asymmetry": 0.15, "isotope": "17O", "quadrupole_coupling_size_MHz": 2.14, "highest_NQR_line_MHz": 0.639}}}, "structure": {"origin_choice": 2, "cell": {"a": 6.486, "c": 4.621}, "sites": [["Li", "4d", 0.25, 0.25, 0.2063], ["Li", "8f", 0.532, 0.468, 0.25], ["Zn", "2a", 0.75, 0.25, 0.75], ["O", "8g", 0.25, 0.0134, 0.4669]], "relaxed_in": "r²SCAN", "starting_structure": "a calculated one from the Materials Project"}, "ground_state": {"method": "r²SCAN", "program": "dft", "energy_above_hull_meV_per_atom": 0, "magnetic_order": "none"}, "notes_on_the_results": {"notes": ["Where the asymmetry is near 1, Vzz's sign and axis say little."]}, "run_times": {"this_property": ["r²SCAN single point with electric field gradients (22 atoms, 200 k-points): 9 s on 4 vCPUs (AMD EPYC)."]}}